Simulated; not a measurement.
{"formula": "SnSe", "space_group": "I4mm", "property": "spin–orbit splittings at the band edges", "method": {"name": "r²SCAN with spin–orbit coupling", "program": "dft", "known_error": "In our tests on 11 semiconductors with no atom heavier than tellurium, r²SCAN's split-off energies were typically 5% under the measured ones (in Carrier and Wei, arXiv:cond-mat/0403409), while its gaps are usually too narrow, and its spin splittings have had only one test against measurement (Sakano et al., arXiv:1205.3005)."}, "notes": ["The bands, and so the gap, were made self-consistent with spin–orbit coupling, with no atom moved.", "The remaining notes are on the crystal's structure and ground state.", "With spin–orbit coupling a gap in r²SCAN+rVV10 is usually too narrow, so it needn't be nearer the real one than the gap without."], "caution": "The crystal's structure or ground state is in some doubt; see the notes after the results.", "values": {"r²SCAN_gap_without_the_coupling_eV": 0.24, "r²SCAN_gap_with_the_coupling_eV": 0.0}, "measured": ["Measured on SnSe (B29, Pnma): band gap 0.88 eV.", "Measured on SnSe (phase not stated): band gap 0.9 eV (indirect, bulk)."], "structure": {"cell": {"a": 4.234, "c": 6.007}, "sites": [["Sn", "2a", 0, 0, 0], ["Se", "2a", 0, 0, 0.4782]], "relaxed_in": "r²SCAN+rVV10", "starting_structure": "a calculated one from the Open Quantum Materials Database"}, "ground_state": {"method": "r²SCAN+rVV10", "program": "dft", "energy_above_hull_meV_per_atom": 40, "magnetic_order": "none"}, "notes_on_the_results": {"notes": ["With the coupling any gap is under 0.05 eV in this functional, so there are no band edges to tell of.", "HSE06 with the coupling keeps a gap, of 0.09 eV.", "The remaining notes are on the crystal's structure and ground state.", "The crystal's relaxation moved far from the starting structure.", "The crystal's relaxation began in space group Aem2 with 4 atoms in the primitive cell, and ended within 0.03 Å of the higher symmetry of space group I4mm.", "The crystal lies 40 meV per atom above another structure of this formula, one from the Materials Project in space group Pnma.", "In r²SCAN+rVV10, a gap as narrow as this crystal's is often half the real one, or less."]}, "run_times": {"this_property": ["r²SCAN single point, 2 runs (2 atoms): 5 s (200 k-points) and 6 s (9×9×9 k-mesh) on 4 vCPUs (AMD EPYC).", "r²SCAN single point with band energies, 5 runs (2 atoms, 432 k-points): from 5 s (bands at 29 k-points) to 8 s (bands at 202 k-points) on 4 vCPUs (AMD EPYC), summing to 30 s.", "r²SCAN+SOC single point with band energies (2 atoms, 7×7×7 k-mesh, with a search for the band edges over many further k-points): 20 s on 4 vCPUs (AMD EPYC).", "Together these used 4.1 vCPU-minutes."]}}